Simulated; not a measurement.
{"formula": "Y2Ir3PdGa4", "space_group": "P-4m2", "property": "orbital make-up of the electronic states", "method": {"name": "r²SCAN, with Löwdin's projections of the states", "program": "our DFT code", "known_error": "In our tests on 61 crystals, our DFT code and VASP agreed within 0.05 eV on a centre and 1 point on a share nine times in ten, but another choice of orbitals often changes a share by 10 to 60% of itself, and typically moves a centre by 0.1 eV, or by 0.3 for an early metal's d and 0.7 for a metal's p."}, "notes": ["Our DFT code projects the states on free atoms' orbitals, made orthogonal by Löwdin's method, and our own script averages over energy, so counts and shares are approximate.", "A shell's centre is the mean energy of the middle 80% of its filled states, over all its element's atoms, and its marks are the means around their 10% and 90% points. Its count includes its share of the bonds, so a formally empty shell has one too.", "Energies are from the Fermi level, and states are counted down to −12 eV, or −17 for Y 4d, Ga 4s and Ga 4p. A shell may have gaps between its marks, so its centre is a mean and needn't be a level. Weight in a distant band can pull a mark far out, and the centre too.", "Densities of states are of both spins, and are converged to about 5%, except beside narrow peaks and in dips. Those at the Fermi level are averaged over about 0.1 eV, so beside a steep edge they take in its tail.", "The rest of the states lies in shells that aren't named, such as most elements' outer s, or in no orbital, as between the atoms. Most metals' empty p shells aren't projected on, so their neighbours' counts and shares take in part of that weight.", "The d shell of Y is wide enough to take in part of the neighbours' states, so its weight in the filled states and at the Fermi level can be too high.", "These states are calculated without spin–orbit coupling, which would split Ir 5d."], "values": {"filled_shells": {"Y 4d": {"electrons_per_atom": 1.8, "centre_eV": -2.94, "lower_mark_eV": -7.0, "upper_mark_eV": -0.4}, "Ir 5d": {"electrons_per_atom": 8.1, "centre_eV": -2.75, "lower_mark_eV": -4.8, "upper_mark_eV": -1.3}, "Pd 4d": {"electrons_per_atom": 9.2, "centre_eV": -3.72, "lower_mark_eV": -5.3, "upper_mark_eV": -2.1}, "Ga 4s": {"electrons_per_atom": 1.1, "centre_eV": -7.25, "lower_mark_eV": -9.4, "upper_mark_eV": -2.7}, "Ga 4p": {"electrons_per_atom": 2.2, "centre_eV": -3.59, "lower_mark_eV": -6.9, "upper_mark_eV": -0.7}}, "states_at_the_fermi_level_per_eV_per_atom": 0.46, "mean_states_per_eV_per_atom_in_ranges_from_the_fermi_level": {"−1.5 to 0 eV": 0.42, "−0.3 to 0 eV": 0.47, "0 to 0.3 eV": 0.57, "0 to 1.5 eV": 0.52}, "shares_at_the_fermi_level_percent": {"Ga 4p": 31, "Ir 5d": 29, "Y 4d": 25, "Ga 4s": 5, "Pd 4d": 3, "the rest": 8}, "states_at_the_fermi_level_per_eV_per_atom_of_its_element": {"Y 4d": 0.59, "Ir 5d": 0.44, "Pd 4d": 0.13, "Ga 4s": 0.053, "Ga 4p": 0.36}}, "structure": {"cell": {"a": 4.151, "c": 10.413}, "sites": [["Y", "2g", 0, 0.5, 0.2491], ["Ir", "1a", 0, 0, 0], ["Ir", "2g", 0, 0.5, 0.6358], ["Pd", "1b", 0.5, 0.5, 0], ["Ga", "1c", 0.5, 0.5, 0.5], ["Ga", "1d", 0, 0, 0.5], ["Ga", "2g", 0, 0.5, 0.87]], "relaxed_in": "r²SCAN", "starting_structure": "a calculated one from the Alexandria database"}, "ground_state": {"method": "r²SCAN", "program": "our DFT code", "energy_above_hull_meV_per_atom": 21, "magnetic_order": "none"}, "notes_on_the_results": {"notes": ["Within 1.5 eV of the Fermi level the density of states, per eV and atom and averaged over about 0.1 eV, is highest (0.70) at +0.30 eV. Within 1.5 eV of the Fermi level it is lowest (0.30) at −1.15 eV."]}, "run_times": {"this_property": ["Our DFT code, r²SCAN single point with density of states (10 atoms, 324 k-points, 1,792-point k-mesh for the density of states): 33 s on 16 vCPUs (AMD EPYC)."]}}